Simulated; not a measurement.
{"title": "Co-reactant's ligand exchange, on α-cristobalite SiO₂(101) with 4.9 single silanols per nm²: first Hf(OMe)₄ monomer binds at O–H and loses OMe as MeOH; and in this step H₂O replaces the grafted group's OMe with OH, releasing MeOH, helped by one H₂O from the gas, which passes the proton on", "sort": "co-reactant's ligand exchange", "process": "Steps of this sort occur in a co-reactant's half-cycle of atomic layer deposition. These molecules and this surface are one of many combinations that were calculated for comparison, and need not be a working process.", "equation": "O–Hf(OMe)₃* + H₂O + H₂O → O–Hf(OH)(OMe)₂* + MeOH + H₂O", "notation": "A star marks what is bound to the surface. The atoms before a grafted atom count the surface's hydrogens that its ligands have taken, and it may be bonded to more. OMe is methoxo. Energies from the gas include the helping molecule's own adsorption.", "surface": "α-cristobalite SiO₂(101) with 4.9 single silanols per nm², carrying the product of O–H* + Hf(OMe)₄ → O–Hf(OMe)₃* + MeOH. Its Hf atom is bonded to one O and one OH of the face's own", "molecules": ["Hf(OMe)₄, tetramethoxohafnium", "H₂O, water", "MeOH, methanol"], "series": [{"series": "on α-cristobalite SiO₂(101) with 4.9 single silanols per nm²: first M(OMe)₄ binds at O–H and loses OMe as MeOH; and in this step H₂O replaces the grafted group's OMe with OH, releasing MeOH, helped by one H₂O from the gas, which passes the proton on", "what_changes": "the central atom M", "here": "Hf"}, {"series": "on α-cristobalite SiO₂(101) with 4.9 single silanols per nm²: first HfL₄ binds at O–H and loses L as HL; and in this step H₂O replaces the grafted group's L with OH, releasing HL, helped by one H₂O from the gas, which passes the proton on", "what_changes": "the ligand L", "here": "OMe"}, {"series": "on α-cristobalite SiO₂(101) with 4.9 single silanols per nm²: first Hf(OMe)₄ monomer binds at O–H and loses OMe as MeOH; and in this step H₂O replaces the grafted group's OMe with OH, releasing MeOH, with or without a helper, whose own adsorption counts in energies from the gas", "what_changes": "the helping molecule", "here": "one H₂O from the gas, which passes the proton on"}], "method": {"slab": "The slab was cut from the bulk crystal, with two sheets of tetrahedra. Its lowest layers are held at the bulk's places, and their cut bonds are capped with H. Its top was annealed with the learned potential PET-MAD-S 1.6, and r²SCAN+rVV10 then chose among several forms. The cell has r²SCAN+rVV10's own lattice constants. For this record DFT relaxed all but the 40 held atoms of the slab's 127 (HfSi₃₂C₃H₂₄O₆₇), in a periodic cell of 12.86 by 12.86 Å at 99° (1.63 nm²) that is 27.5 Å high.", "dft": "Plane-wave PAW DFT in our DFT code, with a cutoff of 540 eV (around which the plane waves fade out), the Γ point alone, Gaussian smearing of 0.01 eV and a dipole correction. Each gas is one molecule in a box, at the same cutoff. Structures were converged on r²SCAN+rVV10's own forces, to 0.03 eV/Å unless a doubt says otherwise, by our optimiser, in which a learned potential only chooses the next point. Each energy is then a single point with a search for lower electronic states, magnetic ones included. The values in HSE06-D3(BJ), rev-vdW-DF2, RPBE and ωB97M-V are such single points on r²SCAN+rVV10's structures, and not those methods' own minima or saddles. RPBE has no dispersion term, so can put a state that dispersion binds, as it does a large adsorbed molecule, far too high.", "search": "Paths were searched with the potential PET-MAD (PET-MAD-S 1.6, learned from r²SCAN without spin), with D3(BJ) added. From 3 choices of reacting atoms it relaxed 224 poses with the bonds half made, tried to climb from 32 of them to saddles, and drove the bonds from 20 other starts, and found 24 paths, repeats included. A second learned potential made 186 further searches for saddles and relaxed 200 poses of the adsorbed gas. 9 of the lowest paths were then tried in DFT. The record gives one that runs downhill from the gas if there is one, and otherwise the lowest, preferring those without side reactions. Each saddle has a negative curvature in DFT, and was followed down on both sides. A lower path, or another reaction altogether, may exist. Any barrier between the gas and the path's start wasn't searched for in DFT.", "zero_point_terms": "They are harmonic, from the vibrations of 17 atoms at and around the reacting bonds, with all the others held. Each is for r²SCAN+rVV10's own states, and needn't suit a method whose value is between others.", "warnings": "The optimiser's points go through the program's interface for dynamics, which can warn of a trajectory's energy whenever the search jumps to an unrelated structure. A real change of electronic state at a given structure shows against its single point, and is then listed as a doubt."}, "known_errors": ["This sort of step missed our check against measurements. Against 4 measured apparent activation energies, of silanes with silica's OH and of water with Al–CH₃, with zero-point terms added, r²SCAN+rVV10 was off by 0.27 eV on average (31% of their mean size), and too low in 2. On the same structures the error was 0.26 eV (30%) in HSE06-D3(BJ), 0.28 eV (33%) in rev-vdW-DF2, 0.48 eV (56%) in RPBE. Of 5 differences over 0.3 eV between those cases, r²SCAN+rVV10 had the right sign in 3, and was off by 0.45 eV (55%) on average. One reference was measured in supercritical CO₂, and one is our slope through two measured rates. No barrier of a metal precursor, or on a nitride, was checked. As a rough test of energies, one molecule's ligand exchanges in r²SCAN+rVV10 released this share of a whole cycle's measured heat, which includes the film's condensation: 72% for Al₂O₃.", "In 97 random steps of this kind, searched with one potential, a second search with twice the tries found a path more than 0.1 eV lower, or one with no barrier, in 16, where barriers averaged 0.9 eV. Three slower ones hadn't ended, and neither search can find a mechanism that wasn't among its routes.", "On our structures, mostly of non-metals, VASP's single points repeated 133 of r²SCAN+rVV10's barriers to 0.008 eV on average (1% of their mean size), and 159 reaction energies to 0.012 eV (1%). A finer k-mesh moved such values by under 0.01 eV on average (under 1%), and by 0.17 eV at most.", "Energies are electronic ones, extrapolated to no smearing, with no zero-point, thermal or entropy terms and no spin–orbit coupling. They hold for this slab and coverage, and the slab's size wasn't varied for this case."], "doubts": ["Some of these results are doubtful; see the notes after them."], "reacting_bonds": {"site_and_mechanism": "at the grafted Hf, with H₂O passing the proton on", "bonds_to_form": ["H129–O131", "H132–O124", "Hf112–O128"], "bonds_to_break": ["O131–H132", "O128–H129"], "bonds_free_to_break_or_stay": ["Hf112–O124"]}, "outcome": "One saddle was found on the path. The path's largest rise is from the path's start to the products apart.", "values": [{"quantity": "barrier", "definition": "The energy of the saddle less that of the path's start.", "eV": {"r²SCAN+rVV10": 0.56, "HSE06-D3(BJ)": 0.58, "rev-vdW-DF2": 0.5, "RPBE": 0.35, "ωB97M-V": 0.65}, "agreement": "The slab's 4 methods with dispersion span 0.15 eV, or 27% of r²SCAN+rVV10's value.", "zero_point_term_to_add_eV": {"r²SCAN+rVV10": -0.16}}, {"quantity": "saddle's energy from the gas", "definition": "The energy of the saddle less that of the reactants apart. It's negative where the saddle lies below the gas's level.", "eV": {"r²SCAN+rVV10": -1.35, "HSE06-D3(BJ)": -1.11, "rev-vdW-DF2": -1.19, "RPBE": -0.26, "ωB97M-V": -1.12}, "agreement": "The slab's 4 methods with dispersion agree on the sign, and span 0.24 eV, or 18% of r²SCAN+rVV10's value. RPBE, without dispersion, has the same sign as r²SCAN+rVV10.", "zero_point_term_to_add_eV": {"r²SCAN+rVV10": 0.08}}, {"quantity": "reverse barrier", "definition": "The energy of the saddle less that of the path's end.", "eV": {"r²SCAN+rVV10": 0.19, "HSE06-D3(BJ)": 0.24, "rev-vdW-DF2": 0.18, "RPBE": 0.28, "ωB97M-V": 0.33}, "agreement": "The slab's 4 methods with dispersion span 0.15 eV, or 79% of r²SCAN+rVV10's value.", "zero_point_term_to_add_eV": {"r²SCAN+rVV10": -0.13}}, {"quantity": "largest rise", "definition": "Each method's own largest rise from one state to a later one, between the reactants and the products, among the states that it calculated. In r²SCAN+rVV10 it's from the path's start to the products apart.", "eV": {"r²SCAN+rVV10": 1.94, "HSE06-D3(BJ)": 1.72, "rev-vdW-DF2": 1.72, "RPBE": 0.54, "ωB97M-V": 1.8}, "agreement": "The slab's 4 methods with dispersion span 0.22 eV, or 11% of r²SCAN+rVV10's value.", "zero_point_term_to_add_eV": {"r²SCAN+rVV10": -0.2}}, {"quantity": "adsorption energy", "definition": "The energy of the path's start less that of the reactants apart. It's negative where the gas binds, before it reacts. Only places near the reacting sites were searched.", "eV": {"r²SCAN+rVV10": -1.91, "HSE06-D3(BJ)": -1.69, "rev-vdW-DF2": -1.69, "RPBE": -0.62, "ωB97M-V": -1.77}, "agreement": "The slab's 4 methods with dispersion agree on the sign, and span 0.22 eV, or 12% of r²SCAN+rVV10's value. RPBE, without dispersion, has the same sign as r²SCAN+rVV10.", "zero_point_term_to_add_eV": {"r²SCAN+rVV10": 0.25}}, {"quantity": "reaction energy", "definition": "The energy of the products apart less that of the reactants apart. It's negative where the step releases energy. The surface after was relaxed from this path's end, and may not be in its lowest form.", "eV": {"r²SCAN+rVV10": 0.03, "HSE06-D3(BJ)": 0.02, "rev-vdW-DF2": 0.04, "RPBE": -0.08, "ωB97M-V": 0.03}, "agreement": "The slab's 4 methods with dispersion agree on the sign, and span 0.02 eV.", "zero_point_term_to_add_eV": {"r²SCAN+rVV10": 0.05}}, {"quantity": "reaction energy before anything leaves", "definition": "The energy of the path's end less that of the reactants apart.", "eV": {"r²SCAN+rVV10": -1.54, "HSE06-D3(BJ)": -1.35, "rev-vdW-DF2": -1.37, "RPBE": -0.54, "ωB97M-V": -1.45}, "agreement": "The slab's 4 methods with dispersion agree on the sign, and span 0.19 eV, or 12% of r²SCAN+rVV10's value. RPBE, without dispersion, has the same sign as r²SCAN+rVV10.", "zero_point_term_to_add_eV": {"r²SCAN+rVV10": 0.22}}, {"quantity": "desorption energy of what leaves", "definition": "The energy of the products apart less that of the path's end. It includes the surface's relaxation afterwards, and no barrier to it was searched for.", "eV": {"r²SCAN+rVV10": 1.57, "HSE06-D3(BJ)": 1.38, "rev-vdW-DF2": 1.4, "RPBE": 0.46, "ωB97M-V": 1.48}, "agreement": "The slab's 4 methods with dispersion agree on the sign, and span 0.19 eV, or 12% of r²SCAN+rVV10's value. RPBE, without dispersion, has the same sign as r²SCAN+rVV10.", "zero_point_term_to_add_eV": {"r²SCAN+rVV10": -0.16}}], "rate_constants": {"about": "log₁₀ of rates in s⁻¹ over one saddle at one site, by harmonic transition-state theory. Each takes its method's energies, and r²SCAN+rVV10's quantum vibrations of the atoms that the zero-point terms cover, with those under 50 cm⁻¹ raised to that. The spread is that of the methods with dispersion. It isn't the whole error, since tunnelling, other paths, anharmonic motion and the other atoms' entropy are left out. None is given where a barrier is too low for the theory, or from a molecule that the method binds by under 3kT. They haven't been checked against measurements, and aren't rates of growth or etching.", "tables": [{"of": "From the path's start over the saddle. The molecule can desorb instead, so this doesn't rank gases by how readily they react. The products lie above this saddle, so the whole step can be far slower.", "rates": [{"celsius": 100, "log10_per_second": {"r²SCAN+rVV10": 7.5, "HSE06-D3(BJ)": 7.3, "rev-vdW-DF2": 8.3, "RPBE": 10.3, "ωB97M-V": 6.3}, "spread_in_decades": 2.0}, {"celsius": 200, "log10_per_second": {"r²SCAN+rVV10": 8.6, "HSE06-D3(BJ)": 8.5, "rev-vdW-DF2": 9.3, "RPBE": 10.8, "ωB97M-V": 7.7}, "spread_in_decades": 1.6}, {"celsius": 300, "log10_per_second": {"r²SCAN+rVV10": 9.4, "HSE06-D3(BJ)": 9.3, "rev-vdW-DF2": 9.9, "RPBE": 11.2, "ωB97M-V": 8.6}, "spread_in_decades": 1.3}, {"celsius": 400, "log10_per_second": {"r²SCAN+rVV10": 9.9, "HSE06-D3(BJ)": 9.8, "rev-vdW-DF2": 10.4, "RPBE": 11.5, "ωB97M-V": 9.3}, "spread_in_decades": 1.1}]}, {"of": "Backwards from the path's end over the saddle. The molecule can desorb instead, so this doesn't rank gases by how readily they react.", "rates": [{"celsius": 100, "log10_per_second": {"r²SCAN+rVV10": 11.6, "HSE06-D3(BJ)": 10.9, "rev-vdW-DF2": 11.6, "RPBE": 10.4, "ωB97M-V": 9.6}, "spread_in_decades": 2.0}, {"celsius": 200, "log10_per_second": {"r²SCAN+rVV10": 11.7, "HSE06-D3(BJ)": 11.2, "rev-vdW-DF2": 11.8, "RPBE": 10.8, "ωB97M-V": 10.1}, "spread_in_decades": 1.7}, {"celsius": 300, "log10_per_second": {"r²SCAN+rVV10": 11.8, "HSE06-D3(BJ)": 11.3, "rev-vdW-DF2": 11.9, "RPBE": 11.0, "ωB97M-V": 10.5}, "spread_in_decades": 1.4}, {"celsius": 400, "log10_per_second": {"r²SCAN+rVV10": 11.9, "HSE06-D3(BJ)": 11.5, "rev-vdW-DF2": 11.9, "RPBE": 11.2, "ωB97M-V": 10.8}, "spread_in_decades": 1.1}]}]}, "notes": ["A separate search over sites and conformers found no product of this equation alone that lies more than 0.05 eV below this path's."], "states": {"about": "All of these are r²SCAN+rVV10's, unless a key names another method. An atom's number is its place in the cell, and a bonded neighbour is any atom within about 1.3 times the sum of the covalent radii, which at a saddle can be a mere contact. Energies count from the surface before the step, with any arriving gas far away. An imaginary wavenumber is from DFT's curvature along a direction that the optimiser's model gave, so its size is a lower limit. Stiff vibrations are the harmonic ones above 1300 cm⁻¹, of the atoms around the reacting bonds alone. A slab's gap and edges are those of the whole thin slab at its k-points, surface states and underside included, so they aren't the material's own. Where a molecule has no bound empty level, its LUMO is a state of its box. The dipole is the whole cell's, and is positive where its positive end is on top.", "in_order": [{"state": "the surface before the step", "is": "a minimum", "lengths_Å": {"Hf112–O124": 2.02}, "stiff_vibrations_per_cm": [1475, 1495, 1498, 2988, 3062, 3069, 3722], "bonded_neighbours_Å": {"Hf112": "O119 1.90, O98 1.95, O114 1.98, O124 2.02, O105 2.35", "O124": "C123 1.42, Hf112 2.02"}, "bader_charges_e": {"Hf112": 2.68, "O124": -1.25}, "gap_eV": {"r²SCAN+rVV10": 5.55, "HSE06-D3(BJ)": 6.51}, "band_edges_from_the_vacuum_eV": {"r²SCAN+rVV10": {"highest_filled": -6.65, "lowest_empty": -1.1}, "HSE06-D3(BJ)": {"highest_filled": -7.47, "lowest_empty": -0.96}}, "dipole_e_Å": 0.39}, {"state": "the first arriving gas", "is": "a molecule of H₂O", "lengths_Å": {"O128–H129": 0.96}, "stiff_vibrations_per_cm": [1642, 3811, 3913], "bonded_neighbours_Å": {"O128": "H129 0.96, H130 0.96", "H129": "O128 0.96"}, "bader_charges_e": {"O128": -1.13, "H129": 0.57}, "homo_lumo_gap_eV": {"r²SCAN+rVV10": 7.22, "HSE06-D3(BJ)": 7.97}}, {"state": "the second arriving gas", "is": "a molecule of H₂O", "lengths_Å": {"O131–H132": 0.96}, "stiff_vibrations_per_cm": [1642, 3811, 3913], "bonded_neighbours_Å": {"O131": "H132 0.96, H133 0.96", "H132": "O131 0.96"}, "bader_charges_e": {"O131": -1.13, "H132": 0.57}, "homo_lumo_gap_eV": {"r²SCAN+rVV10": 7.22, "HSE06-D3(BJ)": 7.97}}, {"state": "the path's start", "is": "a minimum", "energy_eV": -1.91, "lengths_Å": {"H129–O131": 1.82, "H132–O124": 2.69, "Hf112–O128": 2.34, "O131–H132": 0.99, "O128–H129": 0.98, "Hf112–O124": 2.09}, "bonded_neighbours_Å": {"Hf112": "O119 1.91, O98 1.98, O114 2.00, O124 2.09, O128 2.34, O105 2.35", "O124": "C123 1.42, Hf112 2.09", "O128": "H130 0.96, H129 0.98, Hf112 2.34", "H129": "O128 0.98", "O131": "H133 0.97, H132 0.99", "H132": "O131 0.99"}, "bader_charges_e": {"Hf112": 2.73, "O124": -1.24, "O128": -1.22, "H129": 0.65, "O131": -1.24, "H132": 0.65, "sum over the atoms from the gas": 0.06}, "gap_eV": {"r²SCAN+rVV10": 5.3, "HSE06-D3(BJ)": 6.17}, "dipole_e_Å": 0.58}, {"state": "the saddle", "is": "a saddle", "energy_eV": -1.35, "lengths_Å": {"H129–O131": 1.14, "H132–O124": 1.3, "Hf112–O128": 2.2, "O131–H132": 1.13, "O128–H129": 1.28, "Hf112–O124": 2.17}, "angles_deg": {"H132–O131–H129": 90, "O128–H129–O131": 161, "O131–H132–O124": 164, "Hf112–O124–H132": 112, "H129–O128–Hf112": 113, "O124–Hf112–O128": 79}, "imaginary_wavenumber_per_cm": 714, "bonded_neighbours_Å": {"Hf112": "O119 1.90, O98 1.99, O114 2.00, O124 2.17, O128 2.20, O105 2.41", "O124": "C123 1.43, Hf112 2.17", "O128": "H130 0.96, Hf112 2.20", "H129": "O131 1.14", "O131": "H133 0.97, H132 1.13, H129 1.14", "H132": "O131 1.13"}, "bader_charges_e": {"Hf112": 2.73, "O124": -1.24, "O128": -1.27, "H129": 0.65, "O131": -1.21, "H132": 0.64}, "gap_eV": {"r²SCAN+rVV10": 5.47, "HSE06-D3(BJ)": 6.36}, "dipole_e_Å": 0.51}, {"state": "the path's end", "is": "a minimum", "energy_eV": -1.54, "lengths_Å": {"H129–O131": 0.99, "H132–O124": 1.02, "Hf112–O128": 2.1, "O131–H132": 1.54, "O128–H129": 1.75, "Hf112–O124": 2.27}, "bonded_neighbours_Å": {"Hf112": "O119 1.90, O114 1.98, O98 2.01, O128 2.10, O124 2.27, O105 2.41", "O124": "H132 1.02, C123 1.44, Hf112 2.27", "O128": "H130 0.96, Hf112 2.10", "H129": "O131 0.99", "O131": "H133 0.96, H129 0.99", "H132": "O124 1.02"}, "bader_charges_e": {"Hf112": 2.73, "O124": -1.24, "O128": -1.28, "H129": 0.63, "O131": -1.2, "H132": 0.65}, "gap_eV": {"r²SCAN+rVV10": 5.51, "HSE06-D3(BJ)": 6.44}, "dipole_e_Å": 0.41}, {"state": "the surface after the step", "is": "a minimum", "lengths_Å": {"Hf112–O128": 2.04}, "stiff_vibrations_per_cm": [3729, 3845], "bonded_neighbours_Å": {"Hf112": "O119 1.90, O98 1.95, O114 1.97, O128 2.04, O105 2.36", "O128": "H130 0.96, Hf112 2.04"}, "bader_charges_e": {"Hf112": 2.69, "O128": -1.27}, "gap_eV": {"r²SCAN+rVV10": 5.57, "HSE06-D3(BJ)": 6.5}, "band_edges_from_the_vacuum_eV": {"r²SCAN+rVV10": {"highest_filled": -6.69, "lowest_empty": -1.13}, "HSE06-D3(BJ)": {"highest_filled": -7.51, "lowest_empty": -1.02}}, "dipole_e_Å": 0.4}, {"state": "the first leaving gas", "is": "a molecule of CH₄O", "lengths_Å": {"H132–O124": 0.96}, "stiff_vibrations_per_cm": [1376, 1474, 1495, 1508, 2990, 3036, 3114, 3831], "bonded_neighbours_Å": {"O124": "H132 0.96, C123 1.42", "H132": "O124 0.96"}, "bader_charges_e": {"O124": -1.11, "H132": 0.56}, "homo_lumo_gap_eV": {"r²SCAN+rVV10": 6.43, "HSE06-D3(BJ)": 7.07}}, {"state": "the second leaving gas", "is": "a molecule of H₂O", "lengths_Å": {"H129–O131": 0.96}, "stiff_vibrations_per_cm": [1643, 3811, 3913], "bonded_neighbours_Å": {"H129": "O131 0.96", "O131": "H129 0.96, H133 0.96"}, "bader_charges_e": {"H129": 0.57, "O131": -1.14}, "homo_lumo_gap_eV": {"r²SCAN+rVV10": 7.22, "HSE06-D3(BJ)": 7.97}}]}, "structures": {"about": "Positions in Å of the reacting groups and the atoms that hold them, with the vacuum along +z. The slab is periodic in its plane, so two bonded atoms may be printed a cell apart. The minima and saddles are r²SCAN+rVV10's.", "the path's start": "O98 1.49 11.24 13.81; O105 4.77 11.56 14.18; Hf112 2.74 11.35 15.34; O114 2.92 13.34 15.38; O119 1.55 11.07 16.82; C123 2.34 8.36 15.54; O124 3.28 9.35 15.14; H125 2.25 8.32 16.63; H126 1.34 8.55 15.12; H127 2.66 7.38 15.18; O128 4.47 11.24 16.91; H129 5.18 10.63 16.61; H130 4.12 10.89 17.73; O131 6.30 9.81 15.43; H132 5.94 9.04 14.92; H133 7.25 9.71 15.35", "the saddle": "O98 1.62 11.21 13.85; O105 4.76 11.63 14.19; Hf112 2.74 11.47 15.48; O114 2.86 13.46 15.43; O119 1.43 11.25 16.84; C123 2.27 8.40 15.59; O124 3.30 9.38 15.40; H125 2.02 8.31 16.65; H126 1.37 8.68 15.04; H127 2.61 7.43 15.22; O128 4.55 11.49 16.74; H129 5.11 10.34 16.83; H130 4.51 11.95 17.58; O131 5.30 9.22 16.72; H132 4.36 9.12 16.10; H133 6.05 9.03 16.13", "the path's end": "O98 1.66 11.19 13.87; O105 4.73 11.63 14.19; Hf112 2.73 11.57 15.54; O114 2.82 13.55 15.42; O119 1.38 11.36 16.85; C123 2.09 8.38 15.61; O124 3.16 9.34 15.47; H125 1.78 8.32 16.65; H126 1.25 8.73 15.00; H127 2.42 7.41 15.24; O128 4.48 11.48 16.69; H129 5.31 9.94 16.83; H130 4.48 11.89 17.56; O131 5.31 8.95 16.75; H132 3.96 9.06 16.04; H133 5.97 8.73 16.08"}, "notes_on_the_results": {"doubts": ["Another proposed path, which might be lower, came to nothing in DFT. It reacted in another way first."]}, "run_times": ["search for the lowest product with the learned potential PET-MAD and D3(BJ), 2 runs (133 atoms): 765 to 799 s each on 16 vCPUs (AMD EPYC).", "first guesses at the step's saddles with the learned potential PET-MAD and D3(BJ), 2 runs (133 atoms): 317 to 470 s each on 16 vCPUs (Intel Xeon).", "relaxations with a learned potential, and not DFT, 3 runs (124 to 133 atoms): 34 to 53 s each on one shared H100.", "checks of the proposed structures with the learned potential PET-MAD and D3(BJ), 3 runs (133 atoms): 43 to 473 s each on 8 vCPUs (AMD EPYC).", "r²SCAN+rVV10 relaxation in our DFT code, with the learned potential PET-MAD choosing the steps, 15 runs (112 to 133 atoms): 32 to 334 s each on 16 vCPUs (AMD EPYC, Intel Xeon).", "r²SCAN+rVV10 single point in our DFT code, with a search for lower electronic states, 18 runs (112 to 133 atoms): 43 to 411 s each on 16 vCPUs (AMD EPYC, AMD EPYC 9755, Intel Xeon).", "r²SCAN+rVV10 relaxation of a molecule in our DFT code, with the learned potential PET-MAD choosing the steps (21 atoms): 103 s on 16 vCPUs (AMD EPYC).", "r²SCAN+rVV10 single point of a molecule in our DFT code, with a search for lower electronic states (21 atoms): 54 s on 16 vCPUs (AMD EPYC).", "search for the step's paths with the learned potential PET-MAD and D3(BJ) (133 atoms): 6,637 s on 16 vCPUs (AMD EPYC).", "searches for saddles and their ends with a learned potential, and not DFT, 3 runs (133 atoms): 24 to 171 s each on one shared H100.", "turning groups about their bonds, with no energies: 2 s on 4 vCPUs (Intel Xeon).", "r²SCAN+rVV10 relaxation of a molecule in our DFT code, with the learned potential PET-MAD choosing the steps, 4 runs (3 to 6 atoms): 12 to 23 s each on 8 vCPUs (AMD EPYC, AMD EPYC 9755).", "r²SCAN+rVV10 single point of a molecule in our DFT code, with a search for lower electronic states, 4 runs (3 to 6 atoms): 15 to 28 s each on 8 vCPUs (AMD EPYC, AMD EPYC 9755).", "r²SCAN+rVV10 search for saddles and their ends in our DFT code, with the learned potential PET-MAD choosing the steps (133 atoms): 2,215 s on 16 vCPUs (AMD EPYC).", "rev-vdW-DF2 single point of a molecule in our DFT code, with a search for lower electronic states, 3 runs (3 to 6 atoms): 11 to 16 s each on 8 vCPUs (AMD EPYC, AMD EPYC 9755).", "RPBE single point of a molecule in our DFT code, with a search for lower electronic states, 3 runs (3 to 6 atoms): 6 to 8 s each on 8 vCPUs (AMD EPYC, AMD EPYC 9755).", "HSE06-D3(BJ) single point of a molecule in our DFT code, with a search for lower electronic states, 3 runs (3 to 6 atoms): 12 to 16 s each on 8 vCPUs (AMD EPYC, AMD EPYC 9755).", "ωB97M-V single point of a molecule in our DFT code, with a search for lower electronic states, 3 runs (3 to 6 atoms): 34 to 165 s each on 8 vCPUs (AMD EPYC, AMD EPYC 9755, Intel Xeon).", "rev-vdW-DF2 single point in our DFT code, with a search for lower electronic states (127 atoms): 46 s on 16 vCPUs (AMD EPYC).", "RPBE single point in our DFT code, with a search for lower electronic states (127 atoms): 32 s on 16 vCPUs (AMD EPYC).", "HSE06-D3(BJ) single point in our DFT code, with a search for lower electronic states (127 atoms): 181 s on 16 vCPUs (AMD EPYC).", "ωB97M-V single point in our DFT code, with a search for lower electronic states (127 atoms): 560 s on 16 vCPUs (AMD EPYC).", "rev-vdW-DF2 single points on 4 structures in our DFT code, with a search for lower electronic states (133 atoms): 318 s on 16 vCPUs (Intel Xeon).", "RPBE single points on 4 structures in our DFT code, with a search for lower electronic states (133 atoms): 238 s on 16 vCPUs (Intel Xeon).", "HSE06-D3(BJ) single points on 4 structures in our DFT code, with a search for lower electronic states (133 atoms): 1,621 s on 16 vCPUs (Intel Xeon).", "a run of our DFT code that needed more memory (124 atoms): 519 s on 16 vCPUs (AMD EPYC).", "ωB97M-V single points on 4 structures in our DFT code, with a search for lower electronic states (133 atoms): 4,156 s on 32 vCPUs (AMD EPYC 9755).", "r²SCAN+rVV10 force constants by finite differences in our DFT code, 5 runs (124 to 133 atoms): 407 to 2,383 s each on 16 vCPUs (AMD EPYC, AMD EPYC 9755, Intel Xeon).", "r²SCAN+rVV10 force constants by finite differences in our DFT code, 3 runs (3 to 6 atoms): 35 to 70 s each on 8 vCPUs (AMD EPYC, AMD EPYC 9755)."]}